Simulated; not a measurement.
{"formula": "Cu2AuF6", "space_group": "C2/c", "property": "altermagnetism and spin splitting", "method": {"name": "r²SCAN+U (U = 3 eV on Cu)", "program": "dft", "known_error": "Its classing of a given order agreed with a second analysis for all 137 antiferromagnets in our tests, so it is as sure as the calculated order and structure."}, "notes": ["In the calculated order, spins are opposed in all of the Cu–Cu pairs at 3.00 Å and in none at 3.19 Å. The real crystal's pattern can be another.", "The values leave out spin–orbit coupling.", "The remaining notes are on the crystal's structure and ground state.", "r²SCAN+U can choose the wrong magnetic order, or give one to a crystal that really has none.", "Where Cu is beyond divalent, the gap and the moments can be false: r²SCAN with a U gave both to LaCuO₃, whose films are paramagnetic metals (Wang et al., arXiv:2504.07369, 2025)."], "caution": "The crystal's structure or ground state is in some doubt; see the notes after the results.", "values": {"is_altermagnet": false, "largest_spin_moment_within_a_sphere_μB": 0.75, "best_other_order_less_best_altermagnet_meV_per_magnetic_atom": -26}, "structure": {"cell": {"a": 8.929, "b": 10.247, "c": 5.832, "beta": 105.73}, "sites": [["Cu", "8f", 0.1347, 0.0861, 0.1183], ["Au", "4e", 0, 0.3995, 0.25], ["F", "8f", 0.0897, 0.0904, 0.5069], ["F", "8f", 0.1566, 0.2655, 0.1725], ["F", "8f", 0.1571, 0.451, 0.7256]], "relaxed_in": "r²SCAN+U (U = 3 eV on Cu)", "starting_structure": "a calculated one from the Alexandria database"}, "ground_state": {"method": "r²SCAN+U", "program": "dft", "energy_above_hull_meV_per_atom": 125, "magnetic_order": "antiferromagnetic"}, "notes_on_the_results": {"notes": ["It isn't an altermagnet, since an inversion takes one spin's atoms to the other's, which makes the two spins' bands the same at every k-point. Of the orders that were searched, the best altermagnet lies 26 meV per Cu or Au atom higher. That compares the best order of each sort on the structure and k-points of the search's rougher runs, and so leaves out what each gains by relaxing.", "The remaining notes are on the crystal's structure and ground state.", "The crystal has moments on Au, which has no U, and in our tests on such compounds the gap in r²SCAN+U was typically a third of HSE06's."]}}